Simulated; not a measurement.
{"formula": "LaAl", "space_group": "Cmcm", "property": "a calculation that gave no result", "of": "the formation energy and the cohesive energy", "method": {"name": "the RPA on formation and cohesion, starting from the crystal as relaxed in r²SCAN", "program": "VASP 6.6.1", "in_general": "Exact exchange plus correlation in the random-phase approximation (RPA), on r²SCAN's orbitals, for the relaxed crystal, its elements and most free atoms, without vibrations. It takes metals and magnets. In our tests it missed 41 measured formation enthalpies by 0.05 eV per atom on average, and r²SCAN by 0.07. Twelve light insulators' cohesive energies were 0.1 to 0.4 eV per atom below the measurements in Goldzak et al. (2022). VASP gives the exchange and correlation energies. In a second check, our DFT code repeats them for the crystal and most elements, but no free atom. Our own scripts combine and extrapolate runs with several cutoffs, k-meshes, boxes and frozen cores."}, "notes": ["Its times may leave out other runs that it had begun."], "structure": {"cell": {"a": 9.473, "b": 7.793, "c": 5.756}, "sites": [["La", "8g", 0.1769, 0.3374, 0.25], ["Al", "4a", 0, 0, 0], ["Al", "4c", 0, 0.6989, 0.25]], "relaxed_in": "r²SCAN", "starting_structure": "a calculated one from the Materials Project"}, "notes_on_the_results": {"notes": ["r²SCAN's electrons, on which the RPA rests, did not reach self-consistency."]}, "run_times": {"this_calculation": ["Choice of k-meshes: 1 s on 4 vCPUs (AMD EPYC).", "VASP, r²SCAN ground state (8 atoms, 12×12×12 k-mesh): 6.9 min on 16 vCPUs (AMD EPYC).", "VASP, r²SCAN ground state, with its SCF unconverged (8 atoms, 2×2×2 k-mesh): 22 min on 16 vCPUs (AMD EPYC).", "Together these used 7.7 vCPU-hours."]}}